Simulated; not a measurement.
{"formula": "Cu10GaAl6", "space_group": "P-31m", "property": "optical response and colour of a metal", "method": {"name": "r²SCAN", "program": "dft", "known_error": "In our tests on 21 metals, its reflectance near 633 nm missed the measured one by 4 percentage points in the median, but by 19 to 28 in copper, TiN and AuAl₂, and in an earlier test by 38 in VN."}, "notes": ["The spectrum is that of independent particles, without local fields or spin–orbit coupling. The free electrons' damping isn't calculated, but taken as 0.1 eV. The transitions between bands are smeared by 0.1 eV, and their lifetimes, which would smooth peaks and dips, are left out.", "A reflectance is a flat surface's at normal incidence, and the colour is that of its mirror reflection in daylight. They and ε are means over polarisations. The film is free-standing and has that mean ε, and the sunlight is AM1.5G. The sphere is far smaller than the wavelength, and a value for a range is a mean over photon energy. The dip is the lowest clear local minimum from 390 to 750 nm, and its place is only rough.", "r²SCAN puts the filled d bands of Cu too high, so any transitions from them begin too low, in a true metal by some tenths of an eV.", "The lowest plasmon is taken as the first energy at which ε₁ rises through zero with an ε₂ under 2, or under 5 if that zero is sharp. The strongest peak of energy loss can lie far higher. Over 8 eV ε₁ often grazes zero, so the plasmon can be many eV wide, and another zero could have counted. Its energy hasn't been tested against measurement."], "values": {"unscreened_plasma_energy_of_free_electrons_eV": 6.29, "polarisation_of_plasmon_and_onset": "none, as they are those of the mean ε", "lowest_plasmon_eV": 15.74, "interband_onset_eV": null, "reflectance_percent": {"450 nm": 66, "550 nm": 63, "633 nm": 61, "650 nm": 61}, "permittivity_at_633_nm": {"ε1": -4.8, "ε2": 23}, "dip_in_reflectance": {"wavelength_nm": 620, "reflectance_percent": 61}, "interband_ε2": {"0.5 eV": 94, "0.75 eV": 35, "1 eV": 20, "1.25 eV": 27, "1.5 eV": 27, "2 eV": 23, "3 eV": 15, "5 eV": 6.2}, "plasmonic_quality_−ε1/ε2_at_633_nm": 0.21, "colour_CIELAB": {"L*": 83, "a*": -1, "b*": -2, "C*": 3}, "sunlight_absorbed_by_an_opaque_piece_percent": 30, "daylight_through_a_10_nm_film_percent": 17, "width_of_hyperbolic_range_eV": 0.0, "absorption_of_a_small_sphere_in_water_um2_per_um3": {"400 to 700 nm": 12, "700 to 1350 nm": 4.4}, "mean_interband_ε2_from_800_to_2500_nm": 34}, "structure": {"cell": {"a": 7.113, "c": 5.059}, "sites": [["Cu", "2c", "1/3", "2/3", 0], ["Cu", "2d", "1/3", "2/3", 0.5], ["Cu", "6k", 0.3023, 0, 0.3316], ["Ga", "1a", 0, 0, 0], ["Al", "6k", 0.3559, 0, 0.8132]], "relaxed_in": "r²SCAN", "starting_structure": "a calculated one from the Alexandria database"}, "ground_state": {"method": "r²SCAN", "program": "dft", "energy_above_hull_meV_per_atom": 86, "magnetic_order": "none"}, "notes_on_the_results": {"notes": ["The free electrons' plasma energy is 6.29 eV (6.3 across c and 6.2 along c). With the transitions between bands, the lowest plasmon lies at 15.74 eV, where the mean ε₁ rises through zero and ε₂, with the free electrons' part, is 0.61.", "Up to 8 eV, the mean ε₂ of the transitions between bands has a local peak of 28 at 1.4 eV. It is already over 1 at 0.3 eV, the lowest energy that is looked at, so no onset is given. A clear window, in which it stays under 1 just above the plasmon, is looked for only where the plasmon lies under 5 eV.", "At 633 nm, by axis, ε is −8.1 + 23i across c and 1.8 + 24i along c. Depending on the polarisation, it reflects 63% across c and 55% along c, a contrast of 8 points.", "The absorption of a small sphere of it in water has no strong, clear peak between 0.5 and 5 eV, but rises to 85 μm² per μm³ by 5 eV. The sphere's plasmon needs ε₁ near −3.5 and a small ε₂.", "From 1.83 eV to 2.12 eV, ε₁ is negative for one polarisation and positive for another. But to count as hyperbolic it has to be larger in size than ε₂ in both, and no such range is 0.05 eV wide. Within that stretch it comes nearest at 2.00 eV, where ε is −7.7 + 23i across c and 2.0 + 25i along c."]}, "run_times": {"this_property": ["r²SCAN single point with independent-particle optics (17 atoms, 324 k-points, 182 bands, k·p interpolation between the k-points): 2.9 min on 4 vCPUs (Intel Xeon)."]}}